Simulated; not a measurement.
{"formula": "GaVO3", "space_group": "P6_3/mmc", "property": "refractive index and optical absorption", "method": {"name": "r²SCAN+U by independent particles, moved to HSE06's gap, without excitons, local fields, phonons or spin–orbit coupling", "program": "dft", "known_error": "We have no test on magnets, and in our tests on 54 other crystals with direct gaps over 1.2 eV, it missed the refractive index measured below the gap by 3% on average."}, "notes": ["The onsets share the error of HSE06's gap. In our tests on seven magnetic oxides of Ti or V, HSE06's gap was 0.9 to 2.2 eV wider than the measured one.", "Coordinates of k are in the reciprocal axes of the conventional cell.", "The remaining notes are on the crystal's structure and ground state.", "In our tests on oxides, the gap in r²SCAN with a U missed measured ones by 0.5 eV on average, and was about as often too wide as too narrow.", "r²SCAN+U can choose the wrong magnetic order, or give one to a crystal that really has none."], "caution": "Some of these results are doubtful; see the notes after them.", "values": {"refractive_index_at_long_wavelengths": 2.01, "electronic_permittivity": 4.03, "refractive_index_at_589_nm": 2.05, "refractive_index_at_589_nm_by_polarisation": {"across c": 2.08, "along c": 1.99}, "birefringence_at_long_wavelengths": 0.083, "birefringence_at_589_nm": 0.087, "abbe_number": 29, "onset_of_direct_absorption_at_1_per_μm_eV": 3.15, "onset_above_band_gap_eV": 0.3, "onset_of_direct_absorption_at_10_per_μm_eV": 5.13, "direct_absorption_at_589_nm_per_μm": 0, "efficiency_of_an_ideal_solar_cell_0.5_μm_thick_by_direct_absorption_percent": 3.4}, "structure": {"cell": {"a": 3.212, "c": 11.615}, "sites": [["Ga", "2c", "1/3", "2/3", 0.25], ["V", "2a", 0, 0, 0], ["O", "2b", 0, 0, 0.25], ["O", "4f", "1/3", "2/3", 0.0805]], "relaxed_in": "r²SCAN+U (U = 1 eV on V)", "starting_structure": "a calculated one from the Alexandria database"}, "ground_state": {"method": "r²SCAN+U", "program": "dft", "energy_above_hull_meV_per_atom": 63, "magnetic_order": "ferromagnetic", "kind_of_order_is_decided_in_this_method": false}, "notes_on_the_results": {"notes": ["Every transition is moved up by 1.57 eV, which makes the least direct gap 2.91 eV, as in HSE06. The band gap in HSE06 is 2.85 eV, and without phonons nothing is absorbed between the two.", "The transition across r²SCAN+U's least direct gap, at a point near k = (0.31, 0.31, 0), is forbidden or nearly so: its Kane energy 2|p|²/m is under 0.01 eV. No transition at that point up to 3.0 eV higher has a mean Kane energy of 1 eV.", "Some polarisation reaches 1 per μm at 3.07 eV, and at 3.34 eV all of them do, a spread of 0.27 eV. By axis, it is first reached at 3.07 eV across c and 3.34 eV along c.", "Up to 10 eV, the mean ε₂, smoothed, has peaks of 0.24 at 3.5 eV, 2.5 at 5.4 eV, 5.4 at 7.3 eV and 5.8 at 8.8 eV.", "Sunlight (AM1.5G) offers 2.7 mA/cm² above the band gap of 2.85 eV, of which a film 500 nm thick on a mirror, with no reflection at its front, absorbs 1.4. With only the radiative loss of a perfect absorber with that gap, a film's efficiency would be 3.4%. That is as uncertain as the absorption near the edge.", "The shift exceeds the gap that it corrects, so the strength of the absorption near the edge is uncertain. Where that absorption is strong, the index is uncertain too, even at long wavelengths. In a magnet one shift for all transitions is crude, and those within an ion's own shell, which colour many such crystals, are missing.", "The remaining notes are on the crystal's structure and ground state.", "The crystal lies 63 meV per atom above another structure of this formula, one from our own calculations in space group C2/c.", "The magnetic order is undecided, since the lowest states are too close to rank with confidence.", "The gap depends on the order: in r²SCAN+U and on the same k-points, another state, with opposed spins and no net moment, has a gap that is 0.09 eV wider."]}, "run_times": {"this_property": ["HSE06 single point with band energies (10 atoms, 98 k-points, bands at 3 k-points, spin-polarised): 55 s on 16 vCPUs (AMD EPYC).", "r²SCAN+U single point with independent-particle optics, 2 runs (10 atoms, 576 k-points, spin-polarised): 52 s (1 k-point for the optics, 23 empty bands) and 8.8 min (36 empty bands) on 4 vCPUs (AMD EPYC).", "Together these used 53 vCPU-minutes."]}}